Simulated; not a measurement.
{"formula": "HfRh6As4", "space_group": "P-6m2", "property": "Bader charges", "method": {"name": "r²SCAN, with Bader's analysis of the density", "program": "our DFT code", "known_error": "In our tests on over 100 crystals, our DFT code's and VASP's mean charges of an element differed by 0.01 e in the median, and by about 0.3 e at most, in perchlorates, where our DFT code's match a calculation with all the electrons."}, "notes": ["Sites are numbered by element in the order of the structure's list, and are given only where an element's atoms differ by 0.05 e or more.", "A Bader charge is not an oxidation state: in a salt it's usually smaller, and in an alloy it also counts how the atoms share the space.", "Our own script averages the atoms' charges, and gives any maximum of the density on a bond between two like atoms of a non-metal or metalloid to those atoms.", "Electrons between the atoms, as in an electride, count as an atom's unless the density has a maximum there.", "The values leave out spin–orbit coupling."], "structure": {"cell": {"a": 7.265, "c": 3.673}, "sites": [["Hf", "1a", 0, 0, 0], ["Rh", "3j", 0.5322, 0.4678, 0], ["Rh", "3k", 0.1858, 0.8142, 0.5], ["As", "1c", "1/3", "2/3", 0], ["As", "3k", 0.811, 0.189, 0.5]], "relaxed_in": "r²SCAN", "starting_structure": "a calculated one, made by putting other elements into a structure from the Materials Project or the Crystallography Open Database and relaxing it with the learned potential PET-OMat"}, "values": {"mean_charges_e": {"Hf": 1.84, "Rh": -0.27, "As": -0.06}, "charges_of_unlike_sites_e": {"Rh1": -0.1, "Rh2": -0.44, "As1": -0.01, "As2": -0.07}, "mean_basin_volumes_Å3": {"Hf": 14.1, "Rh": 15.8, "As": 14.7}}, "ground_state": {"method": "r²SCAN", "program": "our DFT code", "energy_above_hull_meV_per_atom": 79, "magnetic_order": "none"}, "run_times": {"this_property": ["Our DFT code, r²SCAN single point with Bader charges (11 atoms, 686 k-points): 52 s on 4 vCPUs (AMD EPYC)."]}}